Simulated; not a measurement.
{"material": "amorphous SiO₂/largely crystalline HfO₂ with an oxide layer of 50% Al and 50% Y", "family": "dipole layers between amorphous silica and largely crystalline hafnia", "design": {"dopant": "Y", "codopant": "Al", "share": 50}, "added_cations_1e14_per_cm2": {"Al": 3.63, "Y": 3.63}, "method": "Learned potentials made this structure. NEP89 quenched the two films, and PET-MAD relaxed them, and then, with every mass set to 25 u, melted the middle of the stack at 5000 K, held it at 3200 K for 4.5 ps, cooled it to 1400 K in 9 ps and then to 100 K, and relaxed it. r²SCAN at 500 eV (PAW, Γ point, dipole correction) then relaxed it for up to 12 steps, towards 0.12 eV/Å. Atoms tagged 0 stayed where the potentials put them, and those tagged 2 moved as one body. The undoped stacks' and crystalline oxides' values were calculated beforehand in the DFT code, with the same PAW files. A threshold shift is the vacuum step of a blank, which is the same stack with a layer of HfO₂, less this stack's.", "check_against_measurements": "This method missed its check: for six elements, differences between mean shifts were 0.32 V off, where 0.25 was allowed and predicting no change gives 0.44. That supports a large change's direction, and not its size. The other quantities are unchecked. Measured with Al alone, in other stacks: +40 mV for each 10¹⁴/cm² (Suarez-Segovia et al., IEEE Electron Device Letters), and +0.12 V for 0.56 nm of its oxide (Zheng et al., IEEE Transactions on Electron Devices, 2022). Measured with Y alone, in other stacks: −0.14 V for 0.1 nm of its oxide, and −0.22 V for 0.7 nm (Zheng et al., IEEE Transactions on Electron Devices, 2022).", "limits": "There is no silicon channel, gate metal or fixed charge, and the layer was put at the interface by hand. The potentials have no explicit long-range electrostatics. PET-MAD's energies favour large dipoles more than r²SCAN's do, so it probably exaggerates differences between layers. The slab's free faces can set its gap. The melt's height is fixed by an assumed volume for each oxide, which the added thickness mostly repeats.", "note": "This is one small glass. Its step scatters from glass to glass by 0.6 to 1.2 V, depending on the layer, so only the mean of many is a prediction. A state's shares are as the DFT code divides it among the atoms, and another division would give other shares.", "zero_of_the_shifts": "The blank only adds HfO₂ to HfO₂, which should shift nothing, yet its vacuum step lies 0.26 ± 0.05 V from that of the stack with no layer, for an unknown cause. So the zero of these shifts is unsure by about that much, and those from the blank were mostly more negative than the measured ones. This layer's mean shift is negative from the blank and positive from the stack with no layer, so the calculation doesn't show which way it moves a threshold.", "threshold_shift_of_all_cells_V": {"mean": -0.181, "standard_error": 0.07, "cells": 128, "mean_from_the_stack_with_no_layer": 0.084}, "r2SCAN": {"vacuum_step_hafnia_less_silica_eV": -2.12, "slab_gap_eV": 3.747, "highest_filled_state_shares": {"Si": 0.03, "O": 0.96, "Hf": 0.0, "Al": 0.0, "Y": 0.01}, "lowest_empty_state_shares": {"Si": 0.0, "O": 0.4, "Hf": 0.6, "Al": 0.0, "Y": 0.0}, "threshold_shift_V": 0.098, "largest_force_left_eV_per_angstrom": 0.234, "dopants": {"Al": {"effective_coordination_number": 4.14, "oxygen_bond_angstrom": 1.782, "share_of_its_oxygens_on_Si": 0.54, "share_of_its_oxygens_on_Hf": 0.54}, "Y": {"effective_coordination_number": 5.06, "oxygen_bond_angstrom": 2.262, "share_of_its_oxygens_on_Si": 0.57, "share_of_its_oxygens_on_Hf": 0.57}}, "Si_O_Si_bridges": 37, "oxygens_on_one_Si": 22, "O_O_bonds": 0}, "structure_from_the_learned_potentials": {"cell_angstrom": [10.5, 10.5, 29.0], "elements": "Si O Si O Si O Si Si O O O Si O Si O O O Si O O O O Si O Si O O O O Si O O O O O O Si Si Si Si Si O O O O O Si O O O O O O O O O Si O O O Si Si O O O Si O Si O O Si Si O O Hf Hf O O Hf O Hf O O O O Hf Hf O Hf O Hf O O Hf O O O O O Hf O Hf O O O O Hf O O O O Hf O O Hf O O Hf Hf O O Hf O Hf Hf O Hf O O O Hf O O O Hf O O O O O O Hf Hf O Al O O Y O O O Y Y O O O Y Al O O O O Al Al", "tags": "01010000111111011111110110011001001011101000011110000010000101001101001012122112212112211222111221112121111122121111221112221212122122122212122211111111111111111111", "positions_angstrom": [[3.743, 9.258, 7.336], [7.038, 5.303, 10.759], [0.996, 9.025, 6.494], [3.882, 3.251, 11.073], [5.669, 6.847, 7.502], [3.729, 0.395, 7.549], [1.188, 6.043, 6.175], [9.689, 3.949, 5.944], [9.538, 3.186, 17.945], [3.042, 3.842, 14.677], [5.802, 6.137, 15.663], [8.719, 0.823, 9.267], [1.319, 7.36, 10.142], [0.85, 6.178, 11.158], [6.398, 7.084, 8.927], [0.0, 0.724, 17.671], [5.763, 0.886, 13.448], [5.095, 7.025, 14.484], [0.228, 4.99, 10.139], [8.689, 9.794, 9.761], [8.744, 3.757, 11.917], [1.975, 5.507, 12.017], [3.985, 4.706, 6.296], [9.265, 7.884, 14.618], [7.132, 3.958, 11.638], [5.349, 4.508, 5.371], [6.988, 3.467, 7.204], [9.194, 1.673, 10.521], [0.43, 0.693, 15.26], [10.188, 5.199, 8.609], [9.614, 4.097, 7.571], [1.689, 9.9, 10.521], [8.946, 6.193, 8.894], [3.477, 3.138, 6.535], [10.351, 6.922, 12.265], [4.702, 2.614, 8.617], [9.329, 2.26, 11.962], [0.546, 0.872, 19.15], [4.941, 2.431, 10.236], [4.295, 1.884, 7.232], [5.45, 0.072, 12.031], [2.595, 9.152, 6.187], [4.532, 5.652, 7.547], [8.241, 4.316, 5.238], [0.747, 9.041, 8.105], [6.478, 2.83, 10.665], [10.07, 8.181, 13.252], [7.991, 7.603, 10.917], [9.259, 9.332, 12.372], [8.18, 1.117, 6.2], [0.695, 7.567, 5.828], [9.844, 1.242, 8.209], [0.072, 10.287, 6.006], [0.232, 5.026, 5.357], [2.999, 10.46, 14.805], [2.716, 5.594, 5.771], [6.854, 4.629, 6.053], [5.634, 1.477, 6.42], [7.288, 1.22, 8.611], [4.782, 0.867, 10.781], [9.772, 1.103, 6.558], [8.18, 9.157, 11.165], [5.046, 8.304, 6.999], [3.22, 8.6, 8.729], [8.375, 1.49, 13.101], [7.624, 6.494, 9.821], [6.85, 6.189, 6.563], [1.72, 8.735, 9.405], [0.929, 5.877, 7.786], [10.278, 2.436, 5.76], [2.452, 4.22, 16.081], [7.044, 1.832, 7.115], [6.784, 9.848, 11.549], [3.099, 3.089, 21.749], [3.167, 10.294, 19.622], [1.85, 6.581, 23.335], [5.953, 4.836, 23.759], [9.785, 1.266, 20.11], [10.441, 8.467, 18.202], [0.703, 4.832, 23.762], [1.85, 3.084, 23.335], [1.915, 1.702, 19.361], [8.348, 3.083, 21.75], [9.472, 8.353, 20.058], [1.197, 7.037, 18.873], [9.762, 8.332, 22.231], [7.1, 3.084, 23.336], [6.13, 8.316, 14.302], [3.454, 3.214, 19.463], [0.706, 8.332, 23.756], [4.512, 8.336, 22.231], [5.627, 10.085, 21.946], [4.377, 4.942, 20.064], [4.914, 9.936, 14.858], [4.285, 1.381, 20.163], [0.705, 1.334, 23.758], [8.347, 6.587, 21.749], [6.648, 3.622, 16.078], [0.972, 9.046, 13.642], [8.067, 6.413, 19.488], [3.146, 4.837, 23.708], [5.709, 4.726, 17.319], [0.376, 6.58, 21.946], [4.254, 9.66, 12.655], [9.289, 6.694, 17.828], [3.936, 8.352, 20.027], [7.899, 9.842, 19.637], [7.124, 4.545, 19.011], [0.378, 3.084, 21.945], [3.097, 10.083, 21.748], [5.941, 1.038, 15.853], [9.763, 4.832, 22.232], [1.935, 4.598, 19.439], [8.555, 9.231, 17.798], [8.372, 3.071, 19.515], [1.792, 5.752, 16.262], [8.397, 1.337, 23.707], [1.849, 10.082, 23.333], [6.962, 2.371, 14.563], [1.389, 8.577, 16.565], [8.961, 2.258, 15.379], [9.763, 1.334, 22.232], [5.955, 1.334, 23.761], [7.099, 6.585, 23.334], [5.664, 1.021, 17.86], [3.147, 8.334, 23.706], [5.398, 8.224, 18.427], [3.147, 1.336, 23.701], [7.474, 1.353, 18.904], [8.394, 4.835, 23.704], [4.512, 4.835, 22.232], [9.481, 4.884, 20.06], [8.398, 8.334, 23.708], [8.347, 10.086, 21.75], [2.895, 6.399, 19.666], [5.626, 3.084, 21.947], [3.098, 6.584, 21.749], [5.956, 8.337, 23.758], [5.927, 10.034, 19.22], [0.374, 10.083, 21.946], [3.757, 7.019, 17.866], [4.515, 1.334, 22.23], [7.101, 10.084, 23.336], [5.626, 6.586, 21.944], [9.834, 1.334, 14.135], [3.775, 7.812, 15.175], [6.594, 6.637, 17.933], [7.601, 7.757, 16.033], [5.869, 9.094, 16.699], [6.902, 8.031, 19.931], [1.161, 9.833, 19.359], [0.306, 5.011, 18.069], [2.223, 0.038, 12.394], [4.786, 6.278, 13.15], [3.871, 10.455, 17.807], [5.173, 2.863, 18.34], [3.648, 4.559, 12.734], [1.454, 9.774, 15.246], [6.442, 3.743, 13.114], [1.162, 3.318, 16.58], [0.258, 1.878, 12.69], [3.61, 4.236, 17.264], [10.275, 2.13, 16.63], [2.661, 7.282, 16.449]]}, "structure_after_r2SCAN": {"cell_angstrom": [10.5, 10.5, 29.0], "elements": "Si O Si O Si O Si Si O O O Si O Si O O O Si O O O O Si O Si O O O O Si O O O O O O Si Si Si Si Si O O O O O Si O O O O O O O O O Si O O O Si Si O O O Si O Si O O Si Si O O Hf Hf O O Hf O Hf O O O O Hf Hf O Hf O Hf O O Hf O O O O O Hf O Hf O O O O Hf O O O O Hf O O Hf O O Hf Hf O O Hf O Hf Hf O Hf O O O Hf O O O Hf O O O O O O Hf Hf O Al O O Y O O O Y Y O O O Y Al O O O O Al Al", "tags": "01010000111111011111110110011001001011101000011110000010000101001101001012122112212112211222111221112121111122121111221112221212122122122212122211111111111111111111", "positions_angstrom": [[3.743, 9.258, 7.336], [6.975, 5.255, 10.632], [0.996, 9.025, 6.494], [3.683, 2.653, 11.22], [5.669, 6.847, 7.502], [3.729, 0.395, 7.549], [1.188, 6.043, 6.175], [9.689, 3.949, 5.944], [9.777, 3.442, 17.742], [3.247, 4.049, 14.47], [5.914, 6.275, 15.434], [8.702, 0.655, 9.168], [1.307, 7.452, 10.133], [0.987, 6.203, 11.109], [6.398, 7.084, 8.927], [0.122, 0.936, 17.475], [5.943, 0.966, 13.219], [5.245, 7.166, 14.231], [0.256, 5.037, 10.137], [8.657, 9.575, 9.479], [8.743, 3.639, 11.569], [2.231, 5.472, 11.738], [3.985, 4.706, 6.296], [9.508, 8.162, 14.473], [7.138, 3.927, 11.496], [5.349, 4.508, 5.371], [6.988, 3.467, 7.204], [9.131, 1.293, 10.551], [0.682, 0.99, 15.117], [10.188, 5.199, 8.609], [9.614, 4.097, 7.571], [1.783, 10.042, 10.421], [8.946, 6.193, 8.894], [3.477, 3.138, 6.535], [10.65, 6.918, 12.358], [4.702, 2.614, 8.617], [9.379, 2.182, 11.796], [0.745, 1.14, 18.919], [4.864, 2.225, 10.205], [4.295, 1.884, 7.232], [5.664, 0.01, 11.889], [2.595, 9.152, 6.187], [4.532, 5.652, 7.547], [8.241, 4.316, 5.238], [0.747, 9.041, 8.105], [6.297, 2.829, 10.667], [10.353, 8.346, 13.104], [8.055, 7.492, 10.951], [9.534, 9.306, 12.048], [8.18, 1.117, 6.2], [0.695, 7.567, 5.828], [9.844, 1.242, 8.209], [0.072, 10.287, 6.006], [0.232, 5.026, 5.357], [3.218, 10.739, 14.559], [2.716, 5.594, 5.771], [6.854, 4.629, 6.053], [5.634, 1.477, 6.42], [7.288, 1.22, 8.611], [4.972, 0.625, 10.536], [9.772, 1.103, 6.558], [8.344, 9.055, 10.999], [5.046, 8.304, 6.999], [3.22, 8.6, 8.729], [8.547, 1.52, 13.079], [7.624, 6.476, 9.791], [6.85, 6.189, 6.563], [1.738, 8.806, 9.395], [0.929, 5.877, 7.786], [10.278, 2.436, 5.76], [2.645, 4.47, 15.861], [7.044, 1.832, 7.115], [7.02, 9.821, 11.467], [3.297, 3.402, 21.482], [3.366, 10.581, 19.352], [2.048, 6.893, 23.069], [6.152, 5.148, 23.492], [9.997, 1.568, 19.872], [10.631, 8.782, 17.91], [0.902, 5.144, 23.495], [2.049, 3.396, 23.069], [2.107, 1.987, 19.078], [8.547, 3.395, 21.483], [9.679, 8.671, 19.782], [1.377, 7.344, 18.592], [9.96, 8.644, 21.964], [7.299, 3.396, 23.069], [6.317, 8.42, 14.065], [3.628, 3.523, 19.204], [0.904, 8.644, 23.489], [4.711, 8.648, 21.964], [5.826, 10.397, 21.679], [4.556, 5.257, 19.801], [5.078, 10.08, 14.656], [4.482, 1.669, 19.892], [0.904, 1.646, 23.492], [8.546, 6.899, 21.482], [6.865, 3.789, 15.942], [1.179, 9.308, 13.433], [8.272, 6.708, 19.219], [3.345, 5.149, 23.441], [5.901, 4.982, 17.095], [0.574, 6.892, 21.679], [4.438, 9.676, 12.54], [9.481, 6.985, 17.557], [4.138, 8.648, 19.775], [8.091, 10.125, 19.362], [7.334, 4.828, 18.778], [0.576, 3.396, 21.678], [3.295, 10.395, 21.481], [6.128, 1.215, 15.655], [9.961, 5.144, 21.966], [2.111, 4.908, 19.188], [8.712, 9.496, 17.53], [8.574, 3.367, 19.273], [1.991, 6.002, 16.013], [8.596, 1.649, 23.44], [2.047, 10.394, 23.066], [7.164, 2.503, 14.452], [1.613, 8.865, 16.319], [9.198, 2.557, 15.206], [9.961, 1.646, 21.965], [6.153, 1.646, 23.494], [7.297, 6.897, 23.068], [5.851, 1.342, 17.654], [3.346, 8.646, 23.439], [5.6, 8.481, 18.175], [3.345, 1.648, 23.434], [7.663, 1.655, 18.686], [8.593, 5.147, 23.437], [4.711, 5.147, 21.965], [9.682, 5.197, 19.805], [8.596, 8.647, 23.441], [8.545, 10.398, 21.483], [3.06, 6.707, 19.41], [5.825, 3.396, 21.68], [3.296, 6.896, 21.482], [6.154, 8.649, 23.492], [6.138, 10.306, 18.938], [0.572, 10.395, 21.679], [3.94, 7.292, 17.619], [4.713, 1.646, 21.963], [7.299, 10.396, 23.07], [5.825, 6.898, 21.678], [10.074, 1.6, 14.003], [3.959, 8.018, 14.926], [6.796, 6.893, 17.682], [7.79, 7.961, 15.779], [6.05, 9.263, 16.432], [7.106, 8.315, 19.679], [1.367, 10.111, 19.125], [0.492, 5.303, 17.8], [2.595, 0.447, 12.066], [4.873, 6.376, 12.934], [4.087, 10.722, 17.55], [5.366, 3.172, 18.145], [3.877, 4.551, 12.519], [1.676, 10.052, 14.978], [6.555, 3.832, 13.018], [1.366, 3.574, 16.366], [0.368, 2.055, 12.475], [3.787, 4.485, 17.051], [10.508, 2.375, 16.439], [2.842, 7.539, 16.207]]}, "run_times": ["melt and quench of 2 cells with the learned potential PET-MAD, 64 runs (164 atoms): 1,967 to 5,320 s each on 4 vCPUs (AMD EPYC, Intel Xeon).", "r²SCAN relaxation, 128 runs (164 atoms): 101 to 835 s each on 16 vCPUs (AMD EPYC, Intel Xeon).", "HSE06 single point, 4 runs (164 atoms): 487 to 615 s each on 16 vCPUs (AMD EPYC)."]}